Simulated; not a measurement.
{"formula": "Ni4B3", "space_group": "Pnma", "property": "relaxed structure and ground state", "method": {"name": "revPBE+D3", "program": "dft", "in_general": "The crystal is relaxed with density functional theory in a plane-wave PAW code, using revPBE+D3, with spin. That is revPBE, a GGA functional, with the D3(BJ) correction for dispersion forces. DFT starts from a learned potential's guess (PET-MAD or PET-OMat) where that lies near the starting structure, and from the starting structure too where the guess goes far. A few collinear magnetic orders are tried wherever a moment survives, and the relaxation keeps the starting symmetry unless such an order lowers it. All this is at 0 K, for perfectly ordered crystals, without zero-point energy, spin–orbit coupling or a Hubbard U."}, "structure": {"cell": {"a": 11.787, "b": 2.958, "c": 6.484}, "sites": [["Ni", "4c", 0.0504, 0.25, 0.2502], ["Ni", "4c", 0.1236, 0.25, 0.6688], ["Ni", "4c", 0.2998, 0.25, 0.8808], ["Ni", "4c", 0.351, 0.25, 0.4916], ["B", "4c", 0.0252, 0.25, 0.9366], ["B", "4c", 0.2425, 0.25, 0.1829], ["B", "4c", 0.4607, 0.25, 0.9783]], "relaxed_in": "revPBE+D3", "starting_structure": "a measured one from the Crystallography Open Database", "before_relaxation": {"space_group": "Pnma", "cell": {"a": 11.954, "b": 2.982, "c": 6.568}, "sites": [["Ni", "4c", 0.0503, 0.25, 0.249], ["Ni", "4c", 0.1244, 0.25, 0.6675], ["Ni", "4c", 0.2998, 0.25, 0.8788], ["Ni", "4c", 0.3516, 0.25, 0.4912], ["B", "4c", 0.0315, 0.25, 0.9328], ["B", "4c", 0.2435, 0.25, 0.1792], ["B", "4c", 0.4644, 0.25, 0.9815]]}}, "values": {"volume_Å3_per_atom": 8.08, "density_g_per_cm3": 7.85, "formation_energy_eV_per_atom": -0.342, "band_gap_eV": 0.0, "magnetic_order": "none"}, "measured": ["Measured at an unlisted temperature: a = 11.954 Å, b = 2.982 Å and c = 6.568 Å (Acta Chemica Scandinavica, 1967; COD 1510943). The relaxed volume is 3.4% smaller. In the measured cell, the relaxed fractional coordinates put every atom within 0.08 Å of its measured place. One B atom's 2 nearest B in the measured crystal lie at a mean of 1.89 Å, and in the relaxed one the same atoms lie at a mean of 1.79 Å. Either the calculation or the measurement may be at fault, since published coordinates are often much less sure than the cell."], "notes_on_the_results": {"notes": ["Relaxed Ni₄B₃: space group Pnma, 28 atoms in the primitive cell, 8.08 Å³ per atom, 7.85 g/cm³", "Neighbours: Ni1 has 7 B at 2.05 to 2.31 Å and 6 Ni (2 at 2.45, 2 at 2.52 and 2 at 2.58 Å). Ni2 has 6 B at 2.09 to 2.17 Å and 7 Ni (1 at 2.49, 2 at 2.55 and 4 at 2.58 Å). Ni3 has 4 B (1 at 2.00, 2 at 2.02 and 1 at 2.07 Å) and 8 Ni at 2.42 to 2.60 Å. Ni4 has 6 B (3 at 2.11, 2 at 2.22 and 1 at 2.38 Å) and 7 Ni at 2.42 to 2.60 Å. B1 and B3 have 2 B at 1.77 to 1.79 Å (111 to 114° apart) and 7 Ni at 2.00 to 2.17 Å. B2 has 9 Ni at 2.02 to 2.38 Å.", "Formation energy: −0.342 eV per atom, from ferromagnetic fcc Ni (space group Fm-3m) and α-rhombohedral B (space group R-3m).", "Magnetism: no moments. No lower state came from starting with parallel or opposed spins.", "Band gap (revPBE+D3): none, so it is a metal. The density of states at the Fermi level, averaged over about 0.1 eV, is 0.40 per eV per atom."]}, "run_times": {"this_calculation": ["The learned potential PET-OMat, first guess at the structure, which DFT may not use (28 atoms): 8 s on 4 vCPUs (Intel Xeon).", "revPBE+D3 single point, 3 runs (28 atoms): from 17 s (144 k-points, light settings) to 22 s (42 k-points, spin-polarised) on 4 vCPUs (AMD EPYC), summing to 57 s.", "revPBE+D3 single point, 10 runs: from 10 s (28 atoms, 144 k-points, spin-polarised, light settings) to 46 s (56 atoms, 80 k-points, spin-polarised, light settings) on 16 vCPUs, summing to 3.1 min.", "revPBE+D3 relaxation (28 atoms, 168 k-points, 6 steps): 14 s on 16 vCPUs (AMD EPYC).", "revPBE+D3 single point with band energies (28 atoms, 210 k-points, bands at 190 k-points): 27 s on 16 vCPUs (AMD EPYC).", "s-dftd3, D3 dispersion energies at several volumes (28 atoms): 1 s on 4 vCPUs (Intel Xeon).", "Together these used 65 vCPU-minutes."]}}